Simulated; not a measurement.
{"material": "RhIn on CdS(10-10)", "family": "metallic compounds on III–V and II–VI semiconductors", "design": {"semiconductor": "CdS", "face": "(10-10)", "contact": "RhIn"}, "name": "RhIn on CdS(10-10)", "semiconductor": "CdS", "semiconductor_face": "(10-10)", "contact": "RhIn", "contact_structure": "relaxed from COD 1539275", "contact_space_group": "Pm-3m", "spin": "none, so any magnetic order is left out", "terminating_element": null, "segregated_element": null, "method": "Periodic cells of alternating semiconductor and contact, each with two interfaces and its own orientation of the contact, which takes the strain. The learned potential PET-MAD chose each cell's endings and arrangement. Our DFT code then relaxed all but the semiconductor's middle in r²SCAN (PAW, 480 eV). A barrier joins r²SCAN's Fermi level to the bulk's HSE06 band edges through the electrostatic potential in that middle, with spin–orbit coupling in the valence edge. It and the interface energy are means of the cell's two interfaces. The interface energy is against the bulk semiconductor and the strained contact, whose strain energy is the learned potential's, at the chemical potentials given, which are in the middle of any range that is left free, and against the pure element for any added atoms. That with no reservoir has each cell at the potentials that favour it least, of those that the two crystals allow. A relaxation has settled once its forces are under 0.12 eV/Å and the next step promises under 0.03 eV, or once they are under 0.35 eV/Å and two steps have gained under 0.03 eV.", "check_against_measurements": {"summary": "This method failed its comparison with measurements on such contacts. Against 47 published barriers of cleanly laid contacts on III–V crystals, nearly all pure metals and two on an antimony-covered face, it was 0.30 eV off (root mean square), and 0.19 eV too low on average. The difference between two contacts on one crystal was 0.22 eV off, which is worse than the 0.17 eV of predicting none, though the difference between two semiconductors under one metal did beat that. These compounds, the ordered alloys and interface energies are unchecked. So these values are this method's, and aren't known to be a real contact's.", "properties": {}}, "notes": ["every interface is clean and at 0 K; the search lets the outer 3 to 4 Å of each crystal mix, which for a reactive metal can take up most or all of the contact, as that may be only 11 Å thick", "the search is short and can miss the lowest arrangement, and the barriers have no image lowering or band bending", "the k-mesh is shifted to leave out the zone's centre, so states at a band's very edge aren't sampled; a negative barrier means that the Fermi level lies in the band, and its size is rough", "VASP supplied the band edges' small steps from the k-mesh to the true extrema, and the spin–orbit shift", "the comparison with measurements above has no II–VI crystal; in a separate one, electron barriers on ZnS, ZnTe and CdTe were nearly 0.4 eV too low"], "caution": "Some of these results are doubtful; see the notes after them.", "electron_barrier_eV": 0.26, "hole_barrier_eV": 1.9, "hse06_band_gap_eV": 2.16, "interface_energy_J_per_m2": 0.74, "interface_energy_with_no_reservoir_J_per_m2": 1.1, "values_are": "means over the cells", "cells_without_a_result": 0, "barrier_standard_error_eV": 0.07, "barrier_standard_error_is": "from the 0.14 eV by which such a contact's cells usually scatter", "chemical_potentials_against_the_elements_eV": {"Cd": -0.81, "S": -0.81, "Rh": -0.52, "In": -0.52}, "cells": [{"contact_face": "(100)", "contact_strains_percent": [5.8, -2.4], "area_angstrom2": 84.8, "formula": "Cd41In41Rh33S42", "electron_barrier_eV": 0.37, "hole_barrier_eV": 1.79, "interface_energy_J_per_m2": 0.76, "k_mesh": [4, 2, 1], "largest_force_eV_per_angstrom": 0.047, "relaxation_settled": true, "thickest_mixed_layer_angstrom": 0.1, "contact_atoms": 74, "contact_atoms_over_3.6_angstrom_from_the_semiconductors": 57, "structure_from_the_learned_potential": {"lattice_angstrom": [[0.0, 6.778, 0.0], [-12.511, 0.0, 0.0], [4.232, 3.222, 40.906]], "species": ["In", "In", "In", "In", "In", "In", "In", "In", "Rh", "Rh", "Rh", "Rh", "Rh", "Rh", "Rh", "Rh", "In", "In", "In", "In", "In", "In", "In", "In", "Rh", "S", "Cd", "S", "In", "Cd", "S", "Cd", "Cd", "Cd", "S", "S", "S", "S", "S", "S", "Cd", "Cd", "Cd", "Cd", "S", "Cd", "S", "Cd", "S", "Cd", "S", "Cd", "S", "Cd", "S", "Cd", "S", "Cd", "S", "Cd", "S", "Cd", "S", "Cd", "S", "Cd", "S", "Cd", "S", "Cd", "S", "Cd", "S", "Cd", "S", "Cd", "S", "Cd", "S", "Cd", "S", "Cd", "S", "Cd", "S", "Cd", "S", "Cd", "S", "Cd", "S", "Cd", "Cd", "Cd", "S", "S", "S", "S", "Cd", "S", "S", "Cd", "Cd", "Cd", "Cd", "S", "S", "Cd", "S", "In", "In", "In", "In", "In", "In", "In", "In", "Rh", "Rh", "Rh", "Rh", "Rh", "Rh", "Rh", "Rh", "In", "In", "In", "In", "In", "In", "In", "In", "Rh", "Rh", "Rh", "Rh", "Rh", "Rh", "Rh", "Rh", "In", "In", "In", "In", "In", "In", "In", "In", "Rh", "Rh", "Rh", "Rh", "Rh", "Rh", "Rh", "Rh"], "cartesian_positions_angstrom": [[-9.995, 4.262, -17.435], [-6.842, 4.26, -17.43], [-10.001, 0.855, -17.41], [-6.838, 0.855, -17.406], [-3.72, 4.268, -17.355], [-0.605, 4.271, -17.354], [-3.713, 0.854, -17.34], [-0.613, 0.853, -17.318], [-8.422, 2.544, -15.944], [-8.422, 5.945, -15.874], [-11.565, 2.572, -15.824], [-5.265, 2.563, -15.805], [-11.518, 5.952, -15.745], [-5.307, 5.958, -15.739], [-2.161, 5.919, -15.692], [-2.158, 2.572, -15.683], [-6.845, 4.284, -14.338], [-9.989, 4.28, -14.33], [-6.862, 0.901, -14.241], [-9.983, 0.915, -14.239], [-3.746, 4.246, -14.184], [-3.729, 0.895, -14.181], [-0.571, 4.244, -14.173], [-0.582, 0.898, -14.117], [-8.407, 2.714, -12.974], [-0.073, 4.31, -11.599], [-8.34, 0.251, -11.599], [-4.128, 4.376, -11.561], [-4.108, 0.232, -11.504], [-0.045, 0.167, -11.497], [-8.327, 4.37, -11.326], [-10.486, 3.38, -10.342], [-6.215, 3.421, -10.274], [-2.073, 3.49, -10.262], [-10.461, 0.837, -10.208], [-6.179, 0.846, -10.168], [-2.115, 0.912, -10.085], [-10.444, 4.21, -7.899], [-6.245, 4.214, -7.851], [-2.083, 4.234, -7.84], [-10.431, 6.762, -7.808], [-6.253, 6.76, -7.746], [-2.089, 6.776, -7.695], [-8.365, 3.415, -6.635], [-8.348, 0.847, -6.623], [-4.17, 3.416, -6.612], [-4.184, 0.861, -6.59], [-12.493, 3.414, -6.618], [-12.494, 0.854, -6.604], [-4.17, 0.003, -4.214], [-4.17, 4.226, -4.214], [-12.511, 0.003, -4.214], [-12.511, 4.226, -4.214], [-8.341, 0.003, -4.214], [-8.341, 4.226, -4.214], [-6.256, 3.392, -3.01], [-6.256, 0.837, -3.01], [-2.085, 3.392, -3.01], [-2.085, 0.837, -3.01], [-10.426, 3.392, -3.01], [-10.426, 0.837, -3.01], [-2.085, 0.003, -0.602], [-2.085, 4.226, -0.602], [-10.426, 0.003, -0.602], [-10.426, 4.226, -0.602], [-6.256, 0.003, -0.602], [-6.256, 4.226, -0.602], [-4.17, 3.392, 0.602], [-4.17, 0.837, 0.602], [-12.511, 3.392, 0.602], [-12.511, 0.837, 0.602], [-8.341, 3.392, 0.602], [-8.341, 0.837, 0.602], [-12.511, 0.003, 3.01], [-12.511, 4.226, 3.01], [-8.341, 0.003, 3.01], [-8.341, 4.226, 3.01], [-4.17, 0.003, 3.01], [-4.17, 4.226, 3.01], [-2.085, 3.392, 4.214], [-2.085, 0.837, 4.214], [-10.426, 3.392, 4.214], [-10.426, 0.837, 4.214], [-6.256, 3.392, 4.214], [-6.256, 0.837, 4.214], [-10.428, 0.03, 6.627], [-10.427, 4.246, 6.601], [-6.288, 0.023, 6.621], [-6.293, 4.242, 6.6], [-2.058, 0.022, 6.621], [-2.047, 4.241, 6.6], [-4.17, 3.396, 7.688], [-8.363, 3.389, 7.786], [-12.488, 3.389, 7.788], [-4.172, 0.846, 7.789], [-8.358, 0.83, 7.913], [-12.498, 0.829, 7.913], [-4.172, 4.246, 10.065], [-4.177, 6.785, 10.179], [-8.4, 4.206, 10.201], [-12.458, 4.201, 10.205], [-8.377, 6.747, 10.318], [-12.49, 6.742, 10.316], [-6.24, 3.457, 11.331], [-2.106, 3.451, 11.334], [-6.229, 0.841, 11.473], [-2.124, 0.837, 11.475], [-10.426, 3.533, 11.641], [-10.435, 0.846, 11.736], [-2.604, 4.117, 13.982], [-5.764, 4.115, 13.982], [-2.596, 0.704, 14.025], [-5.774, 0.702, 14.024], [-8.914, 4.089, 14.093], [-11.966, 4.093, 14.095], [-8.926, 0.699, 14.133], [-11.956, 0.702, 14.136], [-4.184, 5.805, 15.539], [-4.184, 2.359, 15.558], [-7.347, 5.8, 15.6], [-7.348, 2.365, 15.612], [-1.022, 5.802, 15.602], [-1.022, 2.367, 15.615], [-10.442, 5.814, 15.737], [-10.443, 2.353, 15.753], [-5.747, 4.083, 17.147], [-2.626, 4.084, 17.149], [-5.749, 0.7, 17.194], [-2.622, 0.7, 17.196], [-8.872, 4.084, 17.239], [-12.012, 4.084, 17.241], [-8.868, 0.699, 17.284], [-12.015, 0.698, 17.287], [-4.186, 5.773, 18.762], [-1.067, 5.771, 18.796], [-10.442, 5.771, 18.856], [-7.305, 5.77, 18.792], [-4.186, 2.404, 18.767], [-1.067, 2.406, 18.809], [-10.442, 2.405, 18.864], [-7.306, 2.406, 18.807], [-5.75, 0.696, 20.344], [-2.625, 0.696, 20.345], [-12.007, 0.695, 20.399], [-8.877, 0.695, 20.397], [-5.748, 4.091, 20.348], [-2.626, 4.09, 20.35], [-12.007, 4.092, 20.397], [-8.877, 4.092, 20.398], [-4.186, 5.777, 21.908], [-1.052, 5.778, 21.941], [-10.44, 5.778, 21.996], [-7.323, 5.777, 21.936], [-4.186, 2.398, 21.898], [-1.055, 2.398, 21.937], [-10.44, 2.4, 21.973], [-7.321, 2.401, 21.934]]}, "structure_relaxed_in_r2scan": {"lattice_angstrom": [[0.0, 6.778, 0.0], [-12.511, 0.0, 0.0], [4.24, 3.217, 40.908]], "species": ["In", "In", "In", "In", "In", "In", "In", "In", "Rh", "Rh", "Rh", "Rh", "Rh", "Rh", "Rh", "Rh", "In", "In", "In", "In", "In", "In", "In", "In", "Rh", "S", "Cd", "S", "In", "Cd", "S", "Cd", "Cd", "Cd", "S", "S", "S", "S", "S", "S", "Cd", "Cd", "Cd", "Cd", "S", "Cd", "S", "Cd", "S", "Cd", "S", "Cd", "S", "Cd", "S", "Cd", "S", "Cd", "S", "Cd", "S", "Cd", "S", "Cd", "S", "Cd", "S", "Cd", "S", "Cd", "S", "Cd", "S", "Cd", "S", "Cd", "S", "Cd", "S", "Cd", "S", "Cd", "S", "Cd", "S", "Cd", "S", "Cd", "S", "Cd", "S", "Cd", "Cd", "Cd", "S", "S", "S", "S", "Cd", "S", "S", "Cd", "Cd", "Cd", "Cd", "S", "S", "Cd", "S", "In", "In", "In", "In", "In", "In", "In", "In", "Rh", "Rh", "Rh", "Rh", "Rh", "Rh", "Rh", "Rh", "In", "In", "In", "In", "In", "In", "In", "In", "Rh", "Rh", "Rh", "Rh", "Rh", "Rh", "Rh", "Rh", "In", "In", "In", "In", "In", "In", "In", "In", "Rh", "Rh", "Rh", "Rh", "Rh", "Rh", "Rh", "Rh"], "cartesian_positions_angstrom": [[-10.004, 4.259, -17.469], [-6.848, 4.257, -17.45], [-10.009, 0.867, -17.445], [-6.848, 0.865, -17.427], [-3.735, 4.261, -17.356], [-0.615, 4.265, -17.363], [-3.724, 0.862, -17.33], [-0.622, 0.863, -17.317], [-8.437, 2.557, -16.005], [-8.437, 5.946, -15.956], [-11.558, 2.584, -15.848], [-5.292, 2.563, -15.807], [-11.519, 5.943, -15.809], [-5.327, 5.955, -15.773], [-2.173, 5.913, -15.722], [-2.166, 2.574, -15.692], [-6.886, 4.293, -14.352], [-9.983, 4.302, -14.349], [-6.906, 0.879, -14.264], [-9.991, 0.896, -14.279], [-3.764, 4.246, -14.184], [-3.749, 0.888, -14.177], [-0.565, 4.247, -14.182], [-0.577, 0.893, -14.114], [-8.442, 2.689, -13.017], [-0.064, 4.314, -11.601], [-8.314, 0.301, -11.571], [-4.119, 4.382, -11.55], [-4.076, 0.252, -11.492], [-0.05, 0.212, -11.501], [-8.3, 4.379, -11.336], [-10.461, 3.383, -10.375], [-6.209, 3.427, -10.276], [-2.062, 3.491, -10.267], [-10.457, 0.84, -10.181], [-6.139, 0.858, -10.137], [-2.106, 0.925, -10.046], [-10.442, 4.205, -7.902], [-6.238, 4.216, -7.834], [-2.078, 4.238, -7.828], [-10.426, 6.752, -7.812], [-6.247, 6.757, -7.751], [-2.081, 6.773, -7.689], [-8.364, 3.405, -6.648], [-8.345, 0.842, -6.614], [-4.162, 3.405, -6.618], [-4.178, 0.859, -6.574], [-12.488, 3.406, -6.628], [-12.486, 0.853, -6.589], [-4.17, 0.003, -4.214], [-4.17, 4.226, -4.214], [-12.511, 0.003, -4.214], [-12.511, 4.226, -4.214], [-8.341, 0.003, -4.214], [-8.341, 4.226, -4.214], [-6.256, 3.392, -3.01], [-6.256, 0.837, -3.01], [-2.085, 3.392, -3.01], [-2.085, 0.837, -3.01], [-10.426, 3.392, -3.01], [-10.426, 0.837, -3.01], [-2.085, 0.003, -0.602], [-2.085, 4.226, -0.602], [-10.426, 0.003, -0.602], [-10.426, 4.226, -0.602], [-6.256, 0.003, -0.602], [-6.256, 4.226, -0.602], [-4.17, 3.392, 0.602], [-4.17, 0.837, 0.602], [-12.511, 3.392, 0.602], [-12.511, 0.837, 0.602], [-8.341, 3.392, 0.602], [-8.341, 0.837, 0.602], [-12.511, 0.003, 3.01], [-12.511, 4.226, 3.01], [-8.341, 0.003, 3.01], [-8.341, 4.226, 3.01], [-4.17, 0.003, 3.01], [-4.17, 4.226, 3.01], [-2.085, 3.392, 4.214], [-2.085, 0.837, 4.214], [-10.426, 3.392, 4.214], [-10.426, 0.837, 4.214], [-6.256, 3.392, 4.214], [-6.256, 0.837, 4.214], [-10.429, 0.019, 6.637], [-10.429, 4.243, 6.592], [-6.288, 0.013, 6.628], [-6.302, 4.241, 6.584], [-2.058, 0.013, 6.628], [-2.044, 4.241, 6.584], [-4.173, 3.386, 7.664], [-8.366, 3.386, 7.8], [-12.491, 3.386, 7.8], [-4.174, 0.845, 7.772], [-8.357, 0.832, 7.898], [-12.502, 0.831, 7.899], [-4.176, 4.258, 10.005], [-4.178, 6.784, 10.18], [-8.396, 4.222, 10.185], [-12.472, 4.221, 10.184], [-8.37, 6.761, 10.319], [-12.499, 6.76, 10.32], [-6.218, 3.516, 11.354], [-2.135, 3.514, 11.356], [-6.224, 0.853, 11.468], [-2.134, 0.852, 11.47], [-10.435, 3.552, 11.622], [-10.434, 0.846, 11.717], [-2.601, 4.117, 13.986], [-5.774, 4.117, 13.986], [-2.583, 0.703, 14.024], [-5.794, 0.703, 14.024], [-8.942, 4.092, 14.111], [-11.946, 4.092, 14.11], [-8.945, 0.697, 14.164], [-11.944, 0.698, 14.171], [-4.187, 5.818, 15.555], [-4.187, 2.34, 15.584], [-7.359, 5.804, 15.634], [-7.367, 2.358, 15.655], [-1.02, 5.805, 15.638], [-1.013, 2.358, 15.658], [-10.445, 5.823, 15.803], [-10.445, 2.343, 15.816], [-5.748, 4.083, 17.144], [-2.629, 4.083, 17.149], [-5.755, 0.696, 17.2], [-2.622, 0.697, 17.205], [-8.88, 4.086, 17.271], [-12.009, 4.086, 17.273], [-8.872, 0.695, 17.328], [-12.018, 0.696, 17.332], [-4.188, 5.774, 18.752], [-1.075, 5.768, 18.808], [-10.445, 5.771, 18.889], [-7.303, 5.768, 18.8], [-4.188, 2.402, 18.761], [-1.073, 2.406, 18.818], [-10.445, 2.403, 18.893], [-7.305, 2.404, 18.81], [-5.751, 0.698, 20.334], [-2.626, 0.698, 20.34], [-12.009, 0.696, 20.415], [-8.881, 0.697, 20.409], [-5.749, 4.088, 20.335], [-2.629, 4.088, 20.342], [-12.009, 4.089, 20.412], [-8.881, 4.089, 20.409], [-4.187, 5.778, 21.872], [-1.054, 5.776, 21.938], [-10.444, 5.778, 22.011], [-7.326, 5.776, 21.922], [-4.186, 2.397, 21.878], [-1.054, 2.397, 21.944], [-10.444, 2.397, 21.994], [-7.326, 2.4, 21.928]]}}, {"contact_face": "(111)", "contact_strains_percent": [6.3, -0.3], "area_angstrom2": 56.5, "formula": "Cd28In24Rh19S28", "electron_barrier_eV": 0.27, "hole_barrier_eV": 1.89, "interface_energy_J_per_m2": 0.75, "k_mesh": [4, 4, 1], "largest_force_eV_per_angstrom": 0.051, "relaxation_settled": true, "thickest_mixed_layer_angstrom": 0.0, "contact_atoms": 43, "contact_atoms_over_3.6_angstrom_from_the_semiconductors": 33, "structure_from_the_learned_potential": {"lattice_angstrom": [[4.17, 6.778, 0.0], [-4.17, 6.778, 0.0], [-0.451, 1.13, 39.559]], "species": ["Rh", "Rh", "Rh", "In", "In", "In", "Rh", "Rh", "In", "In", "In", "S", "Cd", "Cd", "S", "S", "Cd", "S", "Cd", "S", "Cd", "Cd", "S", "Cd", "S", "Cd", "S", "Cd", "S", "Cd", "S", "Cd", "S", "Cd", "S", "Cd", "S", "Cd", "S", "Cd", "S", "Cd", "S", "Cd", "S", "Cd", "S", "Cd", "S", "Cd", "S", "Cd", "S", "Cd", "S", "S", "Cd", "Cd", "S", "Cd", "S", "Cd", "S", "S", "Cd", "Cd", "S", "In", "In", "In", "Rh", "Rh", "In", "In", "In", "Rh", "Rh", "Rh", "In", "In", "In", "Rh", "Rh", "Rh", "In", "In", "In", "Rh", "Rh", "Rh", "In", "In", "In", "Rh", "Rh", "Rh", "In", "In", "In"], "cartesian_positions_angstrom": [[0.71, 6.092, -16.15], [0.721, 1.627, -16.168], [0.781, 10.646, -16.05], [2.121, 3.861, -15.32], [2.122, 8.433, -15.185], [-2.053, 6.076, -15.182], [3.559, 6.274, -14.367], [-0.611, 8.231, -14.346], [0.959, 6.071, -13.46], [0.919, 1.664, -13.465], [0.2, 10.63, -13.409], [0.132, 3.844, -11.963], [-0.378, 7.878, -11.642], [3.775, 6.606, -11.614], [0.064, 10.87, -10.919], [1.848, 7.571, -10.228], [-1.745, 3.285, -10.222], [-2.448, 7.584, -10.2], [1.837, 3.375, -10.099], [-1.983, 4.192, -7.853], [2.013, 6.82, -7.798], [-2.096, 6.748, -7.833], [2.069, 4.253, -7.776], [0.032, 3.329, -6.559], [-0.027, 0.789, -6.633], [0.05, 10.208, -6.645], [-0.062, 7.649, -6.614], [0.0, 0.003, -4.214], [0.0, 11.004, -4.214], [0.0, 6.781, -4.214], [0.0, 4.226, -4.214], [2.085, 3.392, -3.01], [-2.085, 7.615, -3.01], [-2.085, 3.392, -3.01], [2.085, 7.615, -3.01], [-2.085, 6.781, -0.602], [-2.085, 4.226, -0.602], [2.085, 6.781, -0.602], [2.085, 4.226, -0.602], [0.0, 10.169, 0.602], [0.0, 7.615, 0.602], [0.0, 3.392, 0.602], [0.0, 0.837, 0.602], [0.0, 6.781, 3.01], [0.0, 4.226, 3.01], [0.0, 0.003, 3.01], [0.0, 11.004, 3.01], [-2.085, 3.392, 4.214], [2.085, 7.615, 4.214], [2.085, 3.392, 4.214], [-2.085, 7.615, 4.214], [2.043, 6.716, 6.557], [2.101, 4.175, 6.635], [-2.145, 6.816, 6.643], [-2.036, 4.257, 6.616], [0.006, 7.643, 7.773], [-0.002, 3.352, 7.829], [0.06, 10.208, 7.8], [-0.111, 0.796, 7.853], [0.226, 6.758, 10.093], [0.347, 4.191, 10.197], [3.805, 6.666, 10.222], [0.222, 10.952, 10.233], [-2.172, 7.473, 10.917], [-1.707, 9.985, 11.609], [-1.719, 4.48, 11.642], [1.926, 7.227, 11.964], [-2.316, 7.23, 13.404], [1.134, 5.046, 13.453], [1.092, 9.456, 13.464], [-1.504, 4.832, 14.342], [-1.503, 9.654, 14.361], [-0.068, 2.675, 15.166], [-0.072, 11.816, 15.189], [-0.068, 7.244, 15.315], [-2.894, 7.249, 16.045], [1.335, 5.014, 16.15], [1.341, 9.481, 16.16], [-1.409, 9.518, 17.067], [2.758, 7.248, 16.984], [-1.412, 4.977, 17.061], [0.031, 7.257, 18.0], [-0.004, 11.801, 17.967], [-0.007, 2.691, 17.944], [1.438, 4.985, 18.852], [1.446, 9.521, 18.88], [-2.718, 7.246, 18.842], [-1.288, 9.51, 19.782], [2.87, 7.248, 19.776], [-1.283, 4.994, 19.773], [0.151, 7.256, 20.704], [0.136, 11.776, 20.714], [0.142, 2.722, 20.671], [1.564, 4.983, 21.555], [1.6, 9.553, 21.607], [-2.573, 7.22, 21.589], [-1.163, 9.498, 22.498], [3.002, 7.264, 22.485], [-1.163, 4.995, 22.565]]}, "structure_relaxed_in_r2scan": {"lattice_angstrom": [[4.17, 6.778, 0.0], [-4.17, 6.778, 0.0], [-0.434, 1.13, 39.548]], "species": ["Rh", "Rh", "Rh", "In", "In", "In", "Rh", "Rh", "In", "In", "In", "S", "Cd", "Cd", "S", "S", "Cd", "S", "Cd", "S", "Cd", "Cd", "S", "Cd", "S", "Cd", "S", "Cd", "S", "Cd", "S", "Cd", "S", "Cd", "S", "Cd", "S", "Cd", "S", "Cd", "S", "Cd", "S", "Cd", "S", "Cd", "S", "Cd", "S", "Cd", "S", "Cd", "S", "Cd", "S", "S", "Cd", "Cd", "S", "Cd", "S", "Cd", "S", "S", "Cd", "Cd", "S", "In", "In", "In", "Rh", "Rh", "In", "In", "In", "Rh", "Rh", "Rh", "In", "In", "In", "Rh", "Rh", "Rh", "In", "In", "In", "Rh", "Rh", "Rh", "In", "In", "In", "Rh", "Rh", "Rh", "In", "In", "In"], "cartesian_positions_angstrom": [[0.752, 6.093, -16.196], [0.768, 1.627, -16.201], [0.788, 10.645, -16.084], [2.12, 3.86, -15.306], [2.123, 8.442, -15.196], [-2.046, 6.07, -15.203], [3.511, 6.273, -14.36], [-0.652, 8.233, -14.339], [0.926, 6.086, -13.499], [0.89, 1.644, -13.494], [0.221, 10.635, -13.429], [0.141, 3.855, -11.953], [-0.39, 7.872, -11.636], [3.769, 6.608, -11.61], [0.075, 10.884, -10.921], [1.837, 7.575, -10.217], [-1.745, 3.287, -10.238], [-2.456, 7.598, -10.18], [1.86, 3.386, -10.121], [-1.973, 4.184, -7.844], [2.018, 6.812, -7.814], [-2.089, 6.737, -7.838], [2.07, 4.252, -7.771], [0.038, 3.32, -6.567], [-0.025, 0.782, -6.621], [0.053, 10.2, -6.659], [-0.055, 7.647, -6.603], [0.0, 0.003, -4.214], [0.0, 11.004, -4.214], [0.0, 6.781, -4.214], [0.0, 4.226, -4.214], [2.085, 3.392, -3.01], [-2.085, 7.615, -3.01], [-2.085, 3.392, -3.01], [2.085, 7.615, -3.01], [-2.085, 6.781, -0.602], [-2.085, 4.226, -0.602], [2.085, 6.781, -0.602], [2.085, 4.226, -0.602], [0.0, 10.169, 0.602], [0.0, 7.615, 0.602], [0.0, 3.392, 0.602], [0.0, 0.837, 0.602], [0.0, 6.781, 3.01], [0.0, 4.226, 3.01], [0.0, 0.003, 3.01], [0.0, 11.004, 3.01], [-2.085, 3.392, 4.214], [2.085, 7.615, 4.214], [2.085, 3.392, 4.214], [-2.085, 7.615, 4.214], [2.036, 6.707, 6.565], [2.098, 4.168, 6.621], [-2.148, 6.809, 6.658], [-2.043, 4.257, 6.604], [0.004, 7.638, 7.77], [-0.009, 3.342, 7.834], [0.054, 10.198, 7.814], [-0.123, 0.79, 7.844], [0.204, 6.77, 10.119], [0.35, 4.203, 10.176], [3.807, 6.668, 10.236], [0.225, 10.956, 10.218], [-2.182, 7.487, 10.918], [-1.712, 9.987, 11.607], [-1.716, 4.472, 11.633], [1.922, 7.237, 11.952], [-2.342, 7.235, 13.426], [1.167, 5.036, 13.483], [1.126, 9.481, 13.504], [-1.461, 4.838, 14.336], [-1.461, 9.653, 14.358], [-0.071, 2.673, 15.181], [-0.077, 11.823, 15.211], [-0.071, 7.249, 15.3], [-2.909, 7.249, 16.081], [1.287, 5.021, 16.184], [1.286, 9.487, 16.207], [-1.446, 9.523, 17.061], [2.73, 7.252, 16.985], [-1.443, 4.977, 17.051], [-0.014, 7.258, 17.99], [-0.044, 11.804, 17.97], [-0.048, 2.692, 17.935], [1.426, 4.988, 18.864], [1.434, 9.522, 18.896], [-2.728, 7.246, 18.844], [-1.285, 9.512, 19.777], [2.882, 7.256, 19.774], [-1.281, 4.989, 19.767], [0.174, 7.257, 20.678], [0.162, 11.777, 20.704], [0.17, 2.725, 20.653], [1.618, 4.991, 21.554], [1.653, 9.553, 21.608], [-2.523, 7.219, 21.579], [-1.117, 9.499, 22.496], [3.053, 7.267, 22.486], [-1.12, 4.993, 22.557]]}}, {"contact_face": "(210)", "contact_strains_percent": [-2.4, -5.4], "area_angstrom2": 84.8, "formula": "Cd42In38Rh32S42", "electron_barrier_eV": 0.16, "hole_barrier_eV": 2.01, "interface_energy_J_per_m2": 0.56, "k_mesh": [4, 2, 1], "largest_force_eV_per_angstrom": 0.07, "relaxation_settled": true, "thickest_mixed_layer_angstrom": 0.3, "contact_atoms": 70, "contact_atoms_over_3.6_angstrom_from_the_semiconductors": 46, "structure_from_the_learned_potential": {"lattice_angstrom": [[0.0, 6.778, 0.0], [-12.511, 0.0, 0.0], [-4.87, -2.395, 39.348]], "species": ["In", "In", "In", "In", "Rh", "Rh", "Rh", "Rh", "In", "In", "In", "In", "Rh", "Rh", "Rh", "Rh", "In", "In", "In", "In", "Cd", "Cd", "In", "Cd", "S", "S", "S", "S", "S", "Cd", "Cd", "S", "Cd", "S", "S", "Cd", "Cd", "Cd", "S", "Cd", "S", "Cd", "S", "Cd", "S", "Cd", "S", "Cd", "S", "Cd", "S", "Cd", "S", "Cd", "S", "Cd", "S", "Cd", "S", "Cd", "S", "Cd", "S", "Cd", "S", "Cd", "S", "Cd", "S", "Cd", "S", "Cd", "S", "Cd", "S", "Cd", "S", "Cd", "S", "Cd", "S", "Cd", "S", "Cd", "S", "Cd", "S", "Cd", "S", "Cd", "S", "Cd", "S", "Cd", "S", "Cd", "Cd", "S", "S", "S", "S", "S", "In", "Cd", "Cd", "Cd", "In", "In", "In", "In", "Rh", "Rh", "Rh", "Rh", "In", "In", "In", "In", "Rh", "Rh", "Rh", "Rh", "In", "In", "In", "In", "Rh", "Rh", "Rh", "Rh", "In", "In", "In", "In", "Rh", "Rh", "Rh", "Rh", "In", "In", "In", "In", "Rh", "Rh", "Rh", "Rh", "In", "In", "In", "In", "Rh", "Rh", "Rh", "Rh"], "cartesian_positions_angstrom": [[-6.684, 1.486, -16.649], [-9.859, 1.487, -16.63], [-3.545, 1.486, -16.576], [-0.464, 1.495, -16.565], [-8.276, 3.564, -15.902], [-5.099, 3.584, -15.807], [-11.414, 3.576, -15.781], [-2.021, 3.587, -15.698], [-6.69, 5.605, -15.111], [-9.855, 5.618, -15.111], [-0.46, 5.656, -15.08], [-3.552, 5.651, -15.01], [-8.273, 0.882, -14.445], [-5.122, 0.919, -14.367], [-11.43, 0.918, -14.242], [-1.977, 0.93, -14.183], [-6.745, 2.938, -13.699], [-9.776, 2.94, -13.644], [-0.426, 3.035, -13.536], [-3.611, 2.949, -13.506], [-6.79, 0.023, -12.323], [-9.653, -0.048, -12.275], [-0.317, 0.192, -12.012], [-3.779, 0.167, -12.004], [-8.394, 4.178, -11.604], [-4.119, 4.31, -11.412], [-0.07, 4.374, -11.39], [-2.026, 0.859, -10.22], [-10.79, 0.815, -10.217], [-6.224, 3.328, -10.213], [-10.469, 3.336, -10.197], [-5.885, 0.833, -10.177], [-2.109, 3.416, -10.102], [-10.417, 4.206, -7.841], [-6.285, 4.207, -7.852], [-6.248, -0.017, -7.82], [-2.076, 0.017, -7.798], [-10.445, -0.018, -7.826], [-2.094, 4.243, -7.745], [-8.344, 3.369, -6.598], [-8.35, 0.811, -6.66], [-4.211, 3.386, -6.598], [-4.168, 0.834, -6.617], [-12.496, 3.387, -6.594], [-12.504, 0.837, -6.609], [-4.17, 0.003, -4.214], [-4.17, 4.226, -4.214], [-12.511, 0.003, -4.214], [-12.511, 4.226, -4.214], [-8.341, 0.003, -4.214], [-8.341, 4.226, -4.214], [-6.256, 3.392, -3.01], [-6.256, 0.837, -3.01], [-2.085, 3.392, -3.01], [-2.085, 0.837, -3.01], [-10.426, 3.392, -3.01], [-10.426, 0.837, -3.01], [-2.085, 0.003, -0.602], [-2.085, 4.226, -0.602], [-10.426, 0.003, -0.602], [-10.426, 4.226, -0.602], [-6.256, 0.003, -0.602], [-6.256, 4.226, -0.602], [-4.17, 3.392, 0.602], [-4.17, 0.837, 0.602], [-12.511, 3.392, 0.602], [-12.511, 0.837, 0.602], [-8.341, 3.392, 0.602], [-8.341, 0.837, 0.602], [-12.511, 0.003, 3.01], [-12.511, 4.226, 3.01], [-8.341, 0.003, 3.01], [-8.341, 4.226, 3.01], [-4.17, 0.003, 3.01], [-4.17, 4.226, 3.01], [-2.085, 3.392, 4.214], [-2.085, 0.837, 4.214], [-10.426, 3.392, 4.214], [-10.426, 0.837, 4.214], [-6.256, 3.392, 4.214], [-6.256, 0.837, 4.214], [-10.422, -0.004, 6.6], [-10.43, 4.218, 6.648], [-6.294, -0.031, 6.591], [-6.243, 4.197, 6.624], [-2.097, -0.011, 6.588], [-2.133, 4.219, 6.622], [-0.042, 3.414, 7.752], [-12.518, 0.815, 7.769], [-8.356, 3.363, 7.798], [-4.192, 0.798, 7.793], [-4.19, 3.355, 7.848], [-8.359, 0.818, 7.861], [-4.121, 6.586, 10.057], [-7.77, 4.209, 10.093], [-8.315, 6.668, 10.182], [-12.506, 1.0, 10.276], [-3.966, 3.99, 10.311], [-0.193, 3.572, 10.336], [-1.998, -0.004, 11.514], [-6.116, 0.204, 11.587], [-10.525, 0.107, 11.614], [-2.111, 4.144, 12.094], [-5.613, 4.341, 12.233], [-8.575, 3.835, 12.333], [-11.418, 4.463, 12.344], [-5.324, 1.443, 13.634], [-2.189, 1.338, 13.642], [-11.526, 1.398, 13.695], [-8.433, 1.341, 13.88], [-3.711, 3.446, 14.316], [-0.648, 3.43, 14.337], [-6.869, 3.426, 14.518], [-10.02, 3.422, 14.519], [-5.297, 5.483, 15.141], [-8.443, 5.487, 15.176], [-2.185, 5.478, 15.174], [-11.591, 5.482, 15.211], [-3.757, 0.757, 15.828], [-0.631, 0.766, 15.862], [-6.839, 0.741, 15.973], [-10.031, 0.752, 15.996], [-2.194, 2.847, 16.667], [-5.287, 2.843, 16.704], [-11.597, 2.846, 16.727], [-8.437, 2.838, 16.767], [-0.638, 4.919, 17.48], [-3.745, 4.914, 17.462], [-6.865, 4.904, 17.467], [-10.012, 4.909, 17.478], [-11.586, 0.214, 18.219], [-2.196, 0.228, 18.174], [-5.3, 0.206, 18.207], [-8.433, 0.196, 18.227], [-0.634, 2.292, 18.973], [-3.751, 2.283, 18.968], [-6.868, 2.263, 18.998], [-10.004, 2.271, 18.998], [-11.57, 4.358, 19.728], [-2.198, 4.368, 19.72], [-5.317, 4.35, 19.724], [-8.435, 4.344, 19.732], [-0.632, 6.444, 20.46], [-3.763, 6.436, 20.474], [-6.874, 6.42, 20.487], [-9.994, 6.426, 20.473], [-11.56, 1.728, 21.234], [-2.208, 1.731, 21.226], [-5.324, 1.714, 21.273], [-8.428, 1.712, 21.274], [-0.632, 3.802, 21.97], [-3.771, 3.806, 21.976], [-6.877, 3.799, 21.986], [-9.987, 3.798, 21.988]]}, "structure_relaxed_in_r2scan": {"lattice_angstrom": [[0.0, 6.778, 0.0], [-12.511, 0.0, 0.0], [-4.876, -2.294, 39.394]], "species": ["In", "In", "In", "In", "Rh", "Rh", "Rh", "Rh", "In", "In", "In", "In", "Rh", "Rh", "Rh", "Rh", "In", "In", "In", "In", "Cd", "Cd", "In", "Cd", "S", "S", "S", "S", "S", "Cd", "Cd", "S", "Cd", "S", "S", "Cd", "Cd", "Cd", "S", "Cd", "S", "Cd", "S", "Cd", "S", "Cd", "S", "Cd", "S", "Cd", "S", "Cd", "S", "Cd", "S", "Cd", "S", "Cd", "S", "Cd", "S", "Cd", "S", "Cd", "S", "Cd", "S", "Cd", "S", "Cd", "S", "Cd", "S", "Cd", "S", "Cd", "S", "Cd", "S", "Cd", "S", "Cd", "S", "Cd", "S", "Cd", "S", "Cd", "S", "Cd", "S", "Cd", "S", "Cd", "S", "Cd", "Cd", "S", "S", "S", "S", "S", "In", "Cd", "Cd", "Cd", "In", "In", "In", "In", "Rh", "Rh", "Rh", "Rh", "In", "In", "In", "In", "Rh", "Rh", "Rh", "Rh", "In", "In", "In", "In", "Rh", "Rh", "Rh", "Rh", "In", "In", "In", "In", "Rh", "Rh", "Rh", "Rh", "In", "In", "In", "In", "Rh", "Rh", "Rh", "Rh", "In", "In", "In", "In", "Rh", "Rh", "Rh", "Rh"], "cartesian_positions_angstrom": [[-6.673, 1.476, -16.66], [-9.851, 1.485, -16.632], [-3.532, 1.48, -16.585], [-0.45, 1.491, -16.558], [-8.272, 3.588, -15.934], [-5.077, 3.604, -15.85], [-11.406, 3.596, -15.791], [-2.005, 3.604, -15.717], [-6.676, 5.622, -15.117], [-9.848, 5.634, -15.105], [-0.447, 5.677, -15.073], [-3.532, 5.67, -15.013], [-8.264, 0.898, -14.467], [-5.108, 0.926, -14.379], [-11.408, 0.932, -14.233], [-1.958, 0.947, -14.173], [-6.725, 2.95, -13.772], [-9.754, 2.953, -13.66], [-0.403, 3.047, -13.546], [-3.608, 2.963, -13.538], [-6.776, 0.092, -12.337], [-9.632, -0.032, -12.274], [-0.317, 0.192, -12.025], [-3.757, 0.146, -12.039], [-8.461, 4.176, -11.557], [-4.129, 4.308, -11.406], [-0.1, 4.371, -11.361], [-2.038, 0.848, -10.21], [-10.788, 0.822, -10.201], [-6.268, 3.351, -10.239], [-10.496, 3.339, -10.178], [-5.897, 0.864, -10.156], [-2.133, 3.397, -10.102], [-10.435, 4.209, -7.806], [-6.29, 4.212, -7.846], [-6.268, -0.014, -7.837], [-2.091, 0.006, -7.822], [-10.454, -0.017, -7.844], [-2.107, 4.233, -7.73], [-8.349, 3.362, -6.616], [-8.361, 0.811, -6.637], [-4.22, 3.369, -6.613], [-4.181, 0.826, -6.605], [-12.513, 3.367, -6.604], [-12.52, 0.827, -6.598], [-4.17, 0.003, -4.214], [-4.17, 4.226, -4.214], [-12.511, 0.003, -4.214], [-12.511, 4.226, -4.214], [-8.341, 0.003, -4.214], [-8.341, 4.226, -4.214], [-6.256, 3.392, -3.01], [-6.256, 0.837, -3.01], [-2.085, 3.392, -3.01], [-2.085, 0.837, -3.01], [-10.426, 3.392, -3.01], [-10.426, 0.837, -3.01], [-2.085, 0.003, -0.602], [-2.085, 4.226, -0.602], [-10.426, 0.003, -0.602], [-10.426, 4.226, -0.602], [-6.256, 0.003, -0.602], [-6.256, 4.226, -0.602], [-4.17, 3.392, 0.602], [-4.17, 0.837, 0.602], [-12.511, 3.392, 0.602], [-12.511, 0.837, 0.602], [-8.341, 3.392, 0.602], [-8.341, 0.837, 0.602], [-12.511, 0.003, 3.01], [-12.511, 4.226, 3.01], [-8.341, 0.003, 3.01], [-8.341, 4.226, 3.01], [-4.17, 0.003, 3.01], [-4.17, 4.226, 3.01], [-2.085, 3.392, 4.214], [-2.085, 0.837, 4.214], [-10.426, 3.392, 4.214], [-10.426, 0.837, 4.214], [-6.256, 3.392, 4.214], [-6.256, 0.837, 4.214], [-10.419, -0.005, 6.622], [-10.436, 4.223, 6.622], [-6.302, -0.043, 6.608], [-6.258, 4.192, 6.608], [-2.099, -0.021, 6.599], [-2.144, 4.218, 6.605], [-0.046, 3.444, 7.77], [-12.523, 0.838, 7.734], [-8.374, 3.359, 7.814], [-4.195, 0.799, 7.766], [-4.205, 3.352, 7.858], [-8.359, 0.817, 7.862], [-4.107, 6.581, 10.047], [-7.781, 4.218, 10.074], [-8.319, 6.674, 10.22], [-12.517, 0.999, 10.258], [-3.961, 3.995, 10.286], [-0.18, 3.562, 10.318], [-1.999, -0.013, 11.501], [-6.089, 0.192, 11.578], [-10.562, 0.093, 11.588], [-2.101, 4.131, 12.109], [-5.584, 4.317, 12.249], [-8.546, 3.839, 12.354], [-11.39, 4.41, 12.351], [-5.331, 1.408, 13.664], [-2.18, 1.31, 13.657], [-11.507, 1.367, 13.72], [-8.43, 1.318, 13.912], [-3.699, 3.414, 14.298], [-0.637, 3.394, 14.331], [-6.868, 3.397, 14.516], [-10.014, 3.391, 14.539], [-5.285, 5.44, 15.139], [-8.437, 5.451, 15.185], [-2.176, 5.435, 15.171], [-11.59, 5.445, 15.204], [-3.747, 0.716, 15.834], [-0.627, 0.726, 15.872], [-6.826, 0.694, 15.99], [-10.03, 0.707, 16.023], [-2.188, 2.823, 16.657], [-5.282, 2.816, 16.692], [-11.59, 2.823, 16.727], [-8.43, 2.816, 16.759], [-0.632, 4.902, 17.465], [-3.743, 4.89, 17.44], [-6.856, 4.886, 17.46], [-10.008, 4.894, 17.474], [-11.588, 0.205, 18.25], [-2.192, 0.216, 18.198], [-5.287, 0.194, 18.238], [-8.424, 0.186, 18.256], [-0.631, 2.312, 18.96], [-3.745, 2.295, 18.936], [-6.86, 2.273, 18.968], [-9.997, 2.283, 18.978], [-11.564, 4.39, 19.747], [-2.199, 4.402, 19.734], [-5.309, 4.373, 19.747], [-8.424, 4.371, 19.748], [-0.631, 6.494, 20.514], [-3.76, 6.481, 20.533], [-6.862, 6.463, 20.541], [-9.988, 6.471, 20.518], [-11.553, 1.798, 21.237], [-2.214, 1.804, 21.228], [-5.317, 1.788, 21.282], [-8.412, 1.785, 21.273], [-0.633, 3.882, 22.006], [-3.764, 3.892, 22.036], [-6.871, 3.884, 22.044], [-9.977, 3.876, 22.032]]}}, {"contact_face": "(110)", "contact_strains_percent": [1.4, -4.0], "area_angstrom2": 113.1, "formula": "Cd56In47Rh40S57", "electron_barrier_eV": 0.24, "hole_barrier_eV": 1.92, "interface_energy_J_per_m2": 0.91, "rough_electron_barriers_at_the_semiconductors_upper_and_lower_faces_from_the_field_in_its_middle_eV": [0.33, 0.16], "k_mesh": [4, 4, 1], "largest_force_eV_per_angstrom": 0.055, "relaxation_settled": true, "thickest_mixed_layer_angstrom": 0.5, "contact_atoms": 87, "contact_atoms_over_3.6_angstrom_from_the_semiconductors": 60, "structure_from_the_learned_potential": {"lattice_angstrom": [[8.341, 6.778, 0.0], [-8.341, 6.778, 0.0], [2.657, 1.926, 39.018]], "species": ["In", "In", "In", "In", "In", "In", "In", "In", "Rh", "Rh", "Rh", "Rh", "Rh", "Rh", "Rh", "Rh", "Rh", "Rh", "In", "In", "In", "In", "In", "In", "Rh", "In", "In", "S", "S", "Cd", "Cd", "S", "Cd", "S", "Cd", "Cd", "Cd", "Cd", "S", "Cd", "S", "S", "S", "S", "S", "S", "S", "Cd", "Cd", "Cd", "Cd", "Cd", "S", "Cd", "S", "Cd", "S", "Cd", "S", "Cd", "S", "Cd", "S", "Cd", "S", "Cd", "S", "Cd", "S", "Cd", "S", "Cd", "S", "Cd", "S", "Cd", "S", "Cd", "S", "Cd", "S", "Cd", "S", "Cd", "S", "Cd", "S", "Cd", "S", "Cd", "S", "Cd", "S", "Cd", "S", "Cd", "S", "Cd", "S", "Cd", "S", "Cd", "S", "Cd", "S", "Cd", "S", "Cd", "S", "Cd", "S", "Cd", "S", "Cd", "S", "Cd", "Cd", "Cd", "S", "Cd", "S", "S", "S", "S", "S", "S", "Cd", "S", "Cd", "Cd", "Cd", "Cd", "S", "Cd", "Cd", "Cd", "S", "S", "S", "Rh", "In", "In", "In", "In", "In", "In", "In", "Rh", "Rh", "Rh", "Rh", "S", "Rh", "Rh", "Rh", "Rh", "Rh", "Rh", "Rh", "Rh", "In", "In", "In", "In", "In", "In", "In", "In", "In", "In", "In", "In", "In", "In", "In", "In", "Rh", "Rh", "Rh", "Rh", "Rh", "Rh", "Rh", "Rh", "In", "In", "In", "In", "In", "In", "In", "In", "Rh", "Rh", "Rh", "Rh", "Rh", "Rh", "Rh", "Rh"], "cartesian_positions_angstrom": [[-0.782, 7.518, -16.176], [2.418, 8.386, -16.177], [-3.886, 6.744, -16.059], [0.277, 3.316, -16.015], [-1.762, 11.772, -16.038], [3.447, 4.189, -16.019], [-6.959, 5.854, -15.983], [-2.838, 2.434, -15.979], [0.311, 10.089, -16.147], [4.499, 6.682, -16.155], [-2.859, 9.274, -16.059], [1.348, 5.792, -16.06], [-4.873, 4.159, -16.005], [-1.802, 4.958, -15.98], [-5.957, 8.483, -15.937], [-0.736, 0.764, -15.918], [0.788, 7.895, -14.073], [-2.273, 7.205, -13.867], [2.974, 6.47, -13.865], [1.909, 10.308, -13.827], [-1.228, 9.688, -13.813], [-3.475, 4.806, -13.789], [5.956, 6.942, -13.769], [0.906, 1.235, -13.721], [-0.165, 12.218, -13.698], [-0.225, 5.393, -13.71], [-4.373, 8.871, -13.675], [0.03, 3.453, -12.022], [3.994, 4.085, -11.877], [-0.209, 7.61, -11.623], [-3.926, 6.859, -11.544], [-0.175, 11.066, -11.467], [4.215, 7.175, -11.412], [-4.126, 4.152, -11.384], [-0.003, 0.066, -11.236], [2.068, 3.324, -10.385], [-1.926, 3.385, -10.3], [-2.408, 10.338, -10.258], [-6.11, 7.53, -10.24], [1.991, 10.193, -10.22], [2.023, 7.637, -10.207], [6.27, 7.614, -10.016], [-2.114, 7.792, -10.008], [2.075, 4.21, -7.984], [-2.045, 4.238, -7.896], [-2.128, 11.035, -7.83], [2.07, 11.016, -7.834], [-6.215, 6.795, -7.814], [2.081, 6.776, -7.821], [-2.066, 6.782, -7.691], [6.261, 6.787, -7.61], [0.03, 3.433, -6.63], [0.059, 0.871, -6.601], [-4.149, 3.434, -6.638], [4.128, 7.652, -6.593], [4.12, 3.422, -6.627], [-4.174, 7.642, -6.587], [-0.025, 10.187, -6.621], [0.037, 7.634, -6.591], [4.17, 6.781, -4.214], [4.17, 4.226, -4.214], [0.0, 6.781, -4.214], [0.0, 4.226, -4.214], [0.0, 0.003, -4.214], [0.0, 11.004, -4.214], [-4.17, 6.781, -4.214], [-4.17, 4.226, -4.214], [2.085, 3.392, -3.01], [-6.256, 7.615, -3.01], [-2.085, 3.392, -3.01], [6.256, 7.615, -3.01], [-2.085, 10.169, -3.01], [-2.085, 7.615, -3.01], [2.085, 10.169, -3.01], [2.085, 7.615, -3.01], [6.256, 6.781, -0.602], [-2.085, 11.004, -0.602], [2.085, 6.781, -0.602], [2.085, 4.226, -0.602], [-6.256, 6.781, -0.602], [2.085, 11.004, -0.602], [-2.085, 6.781, -0.602], [-2.085, 4.226, -0.602], [4.17, 3.392, 0.602], [-4.17, 7.615, 0.602], [0.0, 3.392, 0.602], [0.0, 0.837, 0.602], [0.0, 10.169, 0.602], [0.0, 7.615, 0.602], [-4.17, 3.392, 0.602], [4.17, 7.615, 0.602], [0.0, 0.003, 3.01], [0.0, 11.004, 3.01], [4.17, 6.781, 3.01], [4.17, 4.226, 3.01], [-4.17, 6.781, 3.01], [-4.17, 4.226, 3.01], [0.0, 6.781, 3.01], [0.0, 4.226, 3.01], [-2.085, 10.169, 4.214], [-2.085, 7.615, 4.214], [2.085, 3.392, 4.214], [-6.256, 7.615, 4.214], [2.085, 10.169, 4.214], [2.085, 7.615, 4.214], [-2.085, 3.392, 4.214], [6.256, 7.615, 4.214], [-6.219, 6.79, 6.628], [2.092, 11.007, 6.612], [6.164, 6.758, 6.588], [-2.088, 10.987, 6.602], [-2.021, 6.811, 6.63], [-2.119, 4.257, 6.61], [2.083, 6.811, 6.628], [2.098, 4.253, 6.6], [-0.01, 3.43, 7.729], [0.009, 10.121, 7.74], [-4.17, 10.185, 7.795], [-0.055, 0.882, 7.64], [4.161, 10.183, 7.831], [-4.116, 7.625, 7.843], [4.146, 7.618, 7.919], [0.046, 7.57, 7.994], [-0.149, 11.106, 10.064], [4.164, 4.266, 10.176], [0.04, 4.074, 10.18], [8.027, 6.905, 10.0], [-4.277, 4.166, 10.253], [-4.042, 6.701, 10.194], [4.134, 6.85, 10.339], [0.236, 6.602, 10.367], [2.18, 3.224, 11.4], [-6.386, 7.446, 11.067], [-2.144, 3.588, 11.498], [-2.07, 10.604, 11.605], [1.846, 11.347, 11.602], [6.195, 7.699, 11.615], [-1.897, 7.054, 11.735], [2.205, 7.19, 12.092], [-2.311, 5.573, 13.585], [-0.048, 4.212, 13.723], [6.15, 6.077, 13.706], [2.962, 5.219, 13.735], [-1.236, 8.627, 13.764], [-7.309, 6.913, 13.693], [1.87, 9.276, 13.75], [-4.255, 7.693, 13.795], [-0.078, 11.157, 13.858], [2.059, 2.669, 14.044], [-3.269, 10.34, 14.011], [-5.298, 4.992, 14.037], [-3.427, 3.607, 14.083], [-1.858, 3.9, 15.933], [7.656, 6.506, 16.0], [3.506, 9.778, 16.048], [4.522, 5.691, 16.024], [1.401, 4.82, 16.122], [0.347, 8.943, 16.041], [-5.912, 7.349, 16.138], [-2.716, 8.195, 16.137], [-0.717, 6.424, 15.928], [0.322, 2.258, 16.056], [2.429, 7.299, 16.053], [5.578, 8.132, 16.02], [-1.688, 10.746, 16.133], [3.526, 3.117, 16.212], [1.393, 11.539, 16.133], [-3.817, 5.711, 16.18], [-7.47, 6.922, 18.364], [-0.178, 4.378, 18.331], [-3.296, 3.526, 18.336], [-4.33, 7.784, 18.422], [2.965, 5.229, 18.391], [-1.205, 8.6, 18.373], [6.093, 6.081, 18.348], [1.906, 9.437, 18.338], [1.921, 2.688, 18.428], [0.858, 6.895, 18.383], [-2.241, 6.085, 18.391], [-3.276, 10.327, 18.449], [3.998, 7.762, 18.371], [-0.168, 11.148, 18.398], [-1.2, 1.844, 18.334], [-5.39, 5.222, 18.409], [0.375, 2.263, 20.671], [-0.688, 6.494, 20.697], [-3.794, 5.664, 20.662], [3.481, 3.116, 20.753], [2.424, 7.332, 20.674], [-1.738, 10.753, 20.7], [5.56, 8.186, 20.632], [1.383, 11.585, 20.661], [1.383, 4.793, 20.69], [0.336, 9.028, 20.611], [-2.772, 8.211, 20.705], [4.519, 5.662, 20.654], [3.469, 9.887, 20.599], [7.66, 6.504, 20.626], [-1.715, 3.959, 20.6], [-5.886, 7.348, 20.669]]}, "structure_relaxed_in_r2scan": {"lattice_angstrom": [[8.341, 6.778, 0.0], [-8.341, 6.778, 0.0], [2.684, 1.917, 39.022]], "species": ["In", "In", "In", "In", "In", "In", "In", "In", "Rh", "Rh", "Rh", "Rh", "Rh", "Rh", "Rh", "Rh", "Rh", "Rh", "In", "In", "In", "In", "In", "In", "Rh", "In", "In", "S", "S", "Cd", "Cd", "S", "Cd", "S", "Cd", "Cd", "Cd", "Cd", "S", "Cd", "S", "S", "S", "S", "S", "S", "S", "Cd", "Cd", "Cd", "Cd", "Cd", "S", "Cd", "S", "Cd", "S", "Cd", "S", "Cd", "S", "Cd", "S", "Cd", "S", "Cd", "S", "Cd", "S", "Cd", "S", "Cd", "S", "Cd", "S", "Cd", "S", "Cd", "S", "Cd", "S", "Cd", "S", "Cd", "S", "Cd", "S", "Cd", "S", "Cd", "S", "Cd", "S", "Cd", "S", "Cd", "S", "Cd", "S", "Cd", "S", "Cd", "S", "Cd", "S", "Cd", "S", "Cd", "S", "Cd", "S", "Cd", "S", "Cd", "S", "Cd", "Cd", "Cd", "S", "Cd", "S", "S", "S", "S", "S", "S", "Cd", "S", "Cd", "Cd", "Cd", "Cd", "S", "Cd", "Cd", "Cd", "S", "S", "S", "Rh", "In", "In", "In", "In", "In", "In", "In", "Rh", "Rh", "Rh", "Rh", "S", "Rh", "Rh", "Rh", "Rh", "Rh", "Rh", "Rh", "Rh", "In", "In", "In", "In", "In", "In", "In", "In", "In", "In", "In", "In", "In", "In", "In", "In", "Rh", "Rh", "Rh", "Rh", "Rh", "Rh", "Rh", "Rh", "In", "In", "In", "In", "In", "In", "In", "In", "Rh", "Rh", "Rh", "Rh", "Rh", "Rh", "Rh", "Rh"], "cartesian_positions_angstrom": [[-0.81, 7.54, -16.176], [2.39, 8.398, -16.177], [-3.916, 6.758, -16.06], [0.245, 3.318, -16.018], [-1.808, 11.774, -16.023], [3.414, 4.211, -16.002], [-6.965, 5.877, -15.99], [-2.857, 2.444, -15.973], [0.302, 10.118, -16.161], [4.461, 6.699, -16.208], [-2.876, 9.284, -16.11], [1.296, 5.812, -16.119], [-4.882, 4.176, -16.051], [-1.827, 4.985, -16.035], [-5.984, 8.504, -15.979], [-0.778, 0.751, -15.974], [0.752, 7.915, -14.084], [-2.315, 7.191, -13.894], [2.956, 6.522, -13.884], [1.904, 10.309, -13.846], [-1.264, 9.683, -13.83], [-3.503, 4.796, -13.81], [5.933, 6.935, -13.787], [0.875, 1.218, -13.765], [-0.164, 12.196, -13.74], [-0.242, 5.425, -13.747], [-4.402, 8.86, -13.722], [0.04, 3.52, -12.016], [4.048, 4.083, -11.86], [-0.183, 7.6, -11.613], [-3.896, 6.887, -11.556], [-0.167, 11.048, -11.463], [4.259, 7.116, -11.414], [-4.106, 4.174, -11.374], [0.064, 0.036, -11.262], [2.089, 3.347, -10.404], [-1.914, 3.381, -10.304], [-2.377, 10.319, -10.236], [-6.077, 7.552, -10.222], [2.018, 10.174, -10.243], [2.068, 7.62, -10.194], [6.328, 7.616, -10.029], [-2.079, 7.78, -9.979], [2.079, 4.208, -7.977], [-2.038, 4.229, -7.886], [-2.126, 11.042, -7.809], [2.072, 11.01, -7.845], [-6.206, 6.785, -7.819], [2.095, 6.769, -7.822], [-2.053, 6.768, -7.686], [6.274, 6.797, -7.638], [0.037, 3.42, -6.633], [0.07, 0.866, -6.593], [-4.15, 3.425, -6.647], [4.146, 7.648, -6.589], [4.12, 3.409, -6.63], [-4.164, 7.635, -6.581], [-0.019, 10.179, -6.63], [0.05, 7.631, -6.581], [4.17, 6.781, -4.214], [4.17, 4.226, -4.214], [0.0, 6.781, -4.214], [0.0, 4.226, -4.214], [0.0, 0.003, -4.214], [0.0, 11.004, -4.214], [-4.17, 6.781, -4.214], [-4.17, 4.226, -4.214], [2.085, 3.392, -3.01], [-6.256, 7.615, -3.01], [-2.085, 3.392, -3.01], [6.256, 7.615, -3.01], [-2.085, 10.169, -3.01], [-2.085, 7.615, -3.01], [2.085, 10.169, -3.01], [2.085, 7.615, -3.01], [6.256, 6.781, -0.602], [-2.085, 11.004, -0.602], [2.085, 6.781, -0.602], [2.085, 4.226, -0.602], [-6.256, 6.781, -0.602], [2.085, 11.004, -0.602], [-2.085, 6.781, -0.602], [-2.085, 4.226, -0.602], [4.17, 3.392, 0.602], [-4.17, 7.615, 0.602], [0.0, 3.392, 0.602], [0.0, 0.837, 0.602], [0.0, 10.169, 0.602], [0.0, 7.615, 0.602], [-4.17, 3.392, 0.602], [4.17, 7.615, 0.602], [0.0, 0.003, 3.01], [0.0, 11.004, 3.01], [4.17, 6.781, 3.01], [4.17, 4.226, 3.01], [-4.17, 6.781, 3.01], [-4.17, 4.226, 3.01], [0.0, 6.781, 3.01], [0.0, 4.226, 3.01], [-2.085, 10.169, 4.214], [-2.085, 7.615, 4.214], [2.085, 3.392, 4.214], [-6.256, 7.615, 4.214], [2.085, 10.169, 4.214], [2.085, 7.615, 4.214], [-2.085, 3.392, 4.214], [6.256, 7.615, 4.214], [-6.236, 6.781, 6.64], [2.093, 11.002, 6.609], [6.168, 6.75, 6.595], [-2.085, 10.986, 6.591], [-2.004, 6.801, 6.631], [-2.117, 4.255, 6.602], [2.087, 6.801, 6.636], [2.092, 4.251, 6.59], [-0.011, 3.428, 7.745], [0.01, 10.112, 7.752], [-4.172, 10.194, 7.802], [-0.066, 0.885, 7.653], [4.167, 10.167, 7.831], [-4.109, 7.635, 7.791], [4.148, 7.608, 7.92], [0.054, 7.563, 7.995], [-0.172, 11.097, 10.058], [4.128, 4.259, 10.17], [0.037, 4.068, 10.187], [8.001, 6.893, 10.023], [-4.263, 4.154, 10.239], [-4.018, 6.69, 10.135], [4.132, 6.838, 10.359], [0.233, 6.593, 10.392], [2.156, 3.16, 11.433], [-6.356, 7.393, 10.986], [-2.145, 3.658, 11.564], [-2.096, 10.567, 11.598], [1.84, 11.359, 11.6], [6.18, 7.71, 11.644], [-1.916, 7.094, 11.703], [2.198, 7.189, 12.106], [-2.308, 5.66, 13.646], [-0.055, 4.251, 13.774], [6.158, 6.075, 13.736], [2.97, 5.206, 13.758], [-1.239, 8.617, 13.786], [-7.312, 6.941, 13.688], [1.855, 9.296, 13.758], [-4.287, 7.718, 13.79], [-0.09, 11.17, 13.896], [2.042, 2.69, 14.087], [-3.25, 10.348, 14.029], [-5.362, 4.998, 14.05], [-3.425, 3.678, 14.128], [-1.882, 3.911, 15.977], [7.662, 6.509, 16.073], [3.473, 9.753, 16.068], [4.544, 5.706, 16.082], [1.424, 4.823, 16.19], [0.339, 8.953, 16.075], [-5.916, 7.37, 16.185], [-2.72, 8.192, 16.165], [-0.704, 6.421, 15.944], [0.304, 2.267, 16.06], [2.419, 7.292, 16.056], [5.582, 8.15, 16.035], [-1.686, 10.753, 16.141], [3.539, 3.129, 16.215], [1.391, 11.551, 16.153], [-3.837, 5.718, 16.163], [-7.471, 6.938, 18.387], [-0.191, 4.384, 18.341], [-3.309, 3.534, 18.338], [-4.332, 7.794, 18.434], [2.97, 5.241, 18.414], [-1.208, 8.603, 18.388], [6.096, 6.094, 18.368], [1.908, 9.443, 18.348], [1.929, 2.704, 18.438], [0.844, 6.9, 18.388], [-2.263, 6.09, 18.404], [-3.268, 10.332, 18.449], [3.993, 7.77, 18.376], [-0.166, 11.152, 18.4], [-1.194, 1.86, 18.353], [-5.389, 5.244, 18.414], [0.376, 2.274, 20.664], [-0.692, 6.495, 20.682], [-3.796, 5.674, 20.662], [3.482, 3.132, 20.745], [2.417, 7.336, 20.659], [-1.742, 10.768, 20.695], [5.555, 8.189, 20.622], [1.387, 11.596, 20.658], [1.374, 4.797, 20.696], [0.334, 9.038, 20.62], [-2.772, 8.222, 20.718], [4.52, 5.676, 20.66], [3.465, 9.896, 20.604], [7.666, 6.51, 20.635], [-1.73, 3.959, 20.605], [-5.886, 7.363, 20.686]]}}], "notes_on_the_results": {"notes": ["at electron barriers under 0.18 eV the Fermi level is inside r²SCAN's own conduction band, whose electrons may hold the barrier up", "the search could add or remove atoms at the chemical potentials given, as if from a reservoir, and the interface energy includes what that gained; had the two crystals been their only source, with pure elements left over, the same cells would give 1.10 J/m², or less if those elements reacted in turn", "the calculated gap is 0.2 to 0.4 eV narrower than the measured one"]}, "run_times": ["structure search with the learned potential PET-MAD, 4 runs (99 to 200 atoms): 441 to 929 s each on 16 vCPUs (AMD EPYC).", "r²SCAN relaxation in our DFT code, 3 runs (99 to 157 atoms): 106 to 203 s each on 16 vCPUs (AMD EPYC).", "r²SCAN single point in our DFT code (157 atoms): 632 s on 16 vCPUs (AMD EPYC).", "r²SCAN single point in our DFT code, 2 runs (99 to 154 atoms): 162 to 163 s each on 16 vCPUs (AMD EPYC, Intel Xeon).", "r²SCAN relaxation in our DFT code (200 atoms): 268 s on 60 vCPUs (AMD EPYC).", "r²SCAN single point in our DFT code (200 atoms): 318 s on 60 vCPUs (AMD EPYC)."]}